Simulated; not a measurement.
{"material": "Pd(111) on SiO₂(111) (α-cristobalite structure)", "family": "metal films on oxides and halides", "design": {"metal": "Pd(111)", "substrate": "cristobalite-SiO2(111)"}, "interface": "Pd(111) on SiO₂(111) (α-cristobalite structure)", "metal_structure": "fcc", "model": "A clean film on a clean face, at 0 K. It is strained to a common cell with at least six of its atoms to a layer, and never to a smaller one or a multiple of that, even where the two lattices match, so it usually meets the face at many different sites. The work of adhesion is the work to part them, or twice the metal's surface energy if that is less. The contact angle follows from it by the Young–Dupré equation.", "method": "r²SCAN+rVV10 with PAW, in the DFT code. The learned potential PET-MAD searched for the face's reconstruction and the film's placing, and DFT relaxed the lowest that it found, with the ceramic's lower half held and the film's outer layers rigid. There is no dipole correction. The film was laid on two reconstructions. The first is from a search of the face's smallest cell, and the second is the lowest that fits this cell from further searches, of larger cells too. The work is counted from the more stable interface, which is the second, to the lower of the two bare slabs and of the two free films. The structures, the distances and the work before the sides relax are that interface's. Each material's crystal, the ceramic's surface energy and the metal's were calculated once beforehand, and aren't among this design's timed runs. The crystals are from the DFT code, and a surface energy whose method isn't given above is from the DFT code.", "check_against_measurements": {"summary": "The work of adhesion was compared with published wetting, mostly read at second hand (Harding 1970, Ogino 1973, Li 1992, Gladkikh 2015, and others). Nearly all is of liquid drops, whose works were divided by 0.78, the median ratio of the liquids' measured tensions to the calculated surface energies. On 46 pairs, changes were 0.73 J/m² off, against 0.84 for predicting none, but changes of substrate alone were no better than predicting none, and Fe, Co and Ni on silica came out about 1 J/m² too low. So the least change is supported only for a change of metal. A single contact angle, fitted to all pairs, does better, at 0.60. Pairs that reacted in the laboratory were left out, though some are allowed here, such as Ti on MgO. The angle was not scored, and the height and the barrier are unchecked. Three pairs that were found later, on Y₂O₃ and BaTiO₃, were missed by 0.4 to 0.6 J/m², and leave those figures nearly as they are. Only 16 of the listed crystals were compared, so the rest are unchecked, as are films of Sb, Bi and compounds.", "properties": {"work of adhesion": {"bar": "missed, with an error in a change of 0.73 J/m² where at most 0.45 was allowed, and 73% of signs right where 80% were needed", "least_change_taken_as_resolved": "0.8 J/m²"}}, "failed": {"a work of adhesion's change between two substrates": "an error in a change of 0.68 J/m², against a bar of 0.45 and 0.60 for predicting no change"}}, "known_limit": "The work to part is the strained film's, while the metal's surface energy is the unstrained one. The contact angle, the cap on the work of adhesion and any interface energy therefore mix the two, and may be biased where the strain changes the film's area by over 5%, as it does in this cell. The size of that bias wasn't calculated.", "caution": "Some of these results are doubtful; see the notes after them.", "work_of_adhesion_J_per_m2": 0.34, "work_to_part_J_per_m2": 0.34, "work_to_part_before_sides_relax_J_per_m2": 0.34, "work_to_part_by_PET_MAD_J_per_m2": 0.15, "given_back_as_sides_relax_J_per_m2": {"film": 0.0, "ceramic": 0.0}, "contact_angle_degrees": null, "metal_surface_energy_J_per_m2": 1.89, "ceramic_surface_energy_mean_of_both_faces_J_per_m2": null, "first_layer_above_highest_ceramic_atom_angstrom": 2.57, "first_layer_to_nearest_ceramic_atom": {"Pd–Si": {"least_angstrom": 3.55, "mean_angstrom": 3.97, "film_atoms": 17, "film_atoms_near_the_least": 10, "near_means_within_angstrom": 0.35}, "Pd–O": {"least_angstrom": 2.66, "mean_angstrom": 3.33, "film_atoms": 17, "film_atoms_near_the_least": 4, "near_means_within_angstrom": 0.35}}, "in_the_top_angstrom_of_a_cell_of_the_bare_face": "6 O and 4 Si, over the 2 cells that the film spans, for the reconstruction under the film", "area_angstrom2": 105.0, "film_principal_strains": [-0.0037, -0.0545], "angle_as_laid_between_film_shortest_in_plane_bond_and_face_shortest_repeat_degrees": 20.1, "k_mesh": [4, 2, 1], "electron_barrier_with_HSE06_edges_eV": 3.2, "ceramic_HSE06_gap_on_its_mesh_eV": 7.63, "barrier_range_over_the_middle_atoms_eV": 0.46, "barrier_definition": "The bulk's HSE06 conduction edge, lined up on the electrostatic potential at the slab's middle atoms, less the slab's r²SCAN+rVV10 Fermi level. The range is the span of those atoms' line-ups. That span is between single sites of a thin, relaxed slab, and isn't the mean's error. In 173 test designs the innermost atoms alone moved the mean by at most about 0.25 eV.", "crystals": ["SiO₂ is indexed in P41212, with a = 4.897 Å, c = 6.746 Å, as DFT relaxed it. It started from the Crystallography Open Database's entry 9009686, which PET-MAD relaxed first."], "structure_relaxed_by_PET_MAD": {"cell_angstrom": [[6.925, 0.0, 0.0], [0.0, 15.165, 0.0], [0.0, 0.0, 32.128]], "elements": ["Si", "Si", "O", "O", "O", "O", "O", "O", "Si", "Si", "O", "O", "O", "O", "O", "O", "Si", "Si", "O", "O", "Si", "Si", "O", "O", "Si", "Si", "O", "O", "O", "O", "O", "O", "Si", "Si", "O", "O", "O", "O", "O", "O", "Si", "Si", "O", "O", "Si", "Si", "O", "O", "Si", "Si", "O", "O", "O", "O", "O", "O", "Si", "Si", "O", "O", "O", "O", "O", "O", "Si", "Si", "O", "O", "Si", "Si", "O", "O", "Si", "Si", "O", "O", "O", "O", "O", "O", "Si", "Si", "O", "O", "O", "O", "O", "O", "Si", "Si", "O", "O", "Si", "Si", "O", "O", "Pd", "Pd", "Pd", "Pd", "Pd", "Pd", "Pd", "Pd", "Pd", "Pd", "Pd", "Pd", "Pd", "Pd", "Pd", "Pd", "Pd", "Pd", "Pd", "Pd", "Pd", "Pd", "Pd", "Pd", "Pd", "Pd", "Pd", "Pd", "Pd", "Pd", "Pd", "Pd", "Pd", "Pd", "Pd", "Pd", "Pd", "Pd", "Pd", "Pd", "Pd", "Pd", "Pd", "Pd", "Pd", "Pd", "Pd", "Pd", "Pd", "Pd", "Pd", "Pd", "Pd", "Pd", "Pd", "Pd", "Pd", "Pd", "Pd", "Pd", "Pd", "Pd", "Pd", "Pd", "Pd", "Pd", "Pd", "Pd"], "positions_angstrom": [[4.87, 2.553, 6.587], [1.407, 10.136, 6.587], [4.514, 3.784, 5.529], [1.052, 11.367, 5.529], [6.15, 6.009, 5.5], [2.687, 13.591, 5.5], [5.914, 1.303, 6.311], [2.451, 8.885, 6.311], [4.799, 5.378, 5.773], [1.336, 12.96, 5.773], [3.436, 1.876, 6.882], [6.899, 9.458, 6.882], [5.54, 3.483, 7.754], [2.077, 11.066, 7.754], [3.511, 6.26, 6.253], [0.048, 13.843, 6.253], [3.191, 7.64, 7.12], [6.654, 0.058, 7.12], [1.288, 3.142, 7.768], [4.75, 10.724, 7.768], [2.195, 1.812, 7.914], [5.657, 9.394, 7.914], [1.179, 0.565, 7.672], [4.642, 8.147, 7.672], [0.019, 3.789, 8.517], [3.481, 11.372, 8.517], [0.3, 5.366, 8.651], [3.763, 12.949, 8.651], [2.214, 7.22, 8.347], [5.677, 14.802, 8.347], [2.909, 1.812, 9.36], [6.372, 9.394, 9.36], [1.39, 6.3, 9.413], [4.853, 13.882, 9.413], [6.722, 3.077, 9.958], [3.26, 10.66, 9.958], [2.387, 5.367, 10.265], [5.85, 12.949, 10.265], [0.516, 7.231, 10.412], [3.979, 14.813, 10.412], [3.456, 1.141, 10.718], [6.918, 8.723, 10.718], [4.715, 4.555, 10.861], [1.253, 12.137, 10.861], [5.622, 3.244, 11.119], [2.16, 10.826, 11.119], [4.715, 1.932, 11.377], [1.253, 9.515, 11.377], [3.463, 5.339, 11.508], [0.0, 12.921, 11.508], [3.954, 6.811, 11.922], [0.485, 14.396, 11.924], [2.323, 1.098, 11.825], [5.786, 8.685, 11.825], [6.332, 3.446, 12.584], [2.866, 11.03, 12.586], [1.427, 0.202, 12.786], [4.891, 7.786, 12.784], [2.634, 4.712, 12.754], [6.103, 12.286, 12.754], [5.777, 6.925, 13.854], [2.309, 14.499, 13.854], [0.557, 1.272, 13.58], [4.011, 8.851, 13.571], [6.822, 2.686, 13.917], [3.358, 10.266, 13.915], [2.095, 6.18, 15.032], [5.569, 13.752, 15.029], [2.285, 4.683, 14.328], [5.753, 12.254, 14.328], [1.007, 3.704, 14.598], [4.472, 11.279, 14.597], [5.78, 7.075, 15.471], [2.318, 14.651, 15.471], [3.362, 0.72, 15.828], [6.826, 8.309, 15.833], [5.594, 2.194, 14.899], [2.135, 9.772, 14.904], [3.67, 4.166, 15.009], [0.208, 11.722, 15.01], [4.725, 1.604, 16.145], [1.266, 9.188, 16.151], [5.784, 5.506, 16.103], [2.323, 13.079, 16.101], [5.54, 0.44, 16.983], [2.076, 8.025, 16.995], [4.587, 3.01, 17.048], [1.148, 10.593, 17.061], [4.46, 4.525, 16.387], [1.0, 12.099, 16.382], [0.858, 0.004, 15.948], [4.318, 7.599, 15.938], [2.935, 6.837, 16.295], [6.398, 14.409, 16.3], [3.402, 5.527, 17.201], [6.857, 13.086, 17.196], [3.968, 8.853, 19.723], [8.443, 7.957, 19.722], [6.002, 7.068, 19.713], [4.364, 11.529, 19.737], [8.852, 10.637, 19.721], [6.401, 9.742, 19.732], [4.765, 14.21, 19.754], [2.334, 13.317, 19.71], [6.8, 12.434, 19.737], [5.187, 16.883, 19.757], [2.74, 15.987, 19.717], [7.224, 15.11, 19.756], [5.602, 19.554, 19.74], [3.144, 18.652, 19.762], [7.631, 17.774, 19.748], [3.559, 21.33, 19.73], [8.033, 20.444, 19.749], [5.484, 8.482, 22.064], [3.043, 7.582, 22.055], [7.522, 6.7, 22.065], [5.891, 11.157, 22.066], [3.444, 10.262, 22.061], [7.929, 9.368, 22.064], [6.297, 13.831, 22.082], [3.851, 12.94, 22.069], [8.335, 12.046, 22.059], [6.706, 16.508, 22.081], [4.259, 15.617, 22.076], [8.743, 14.72, 22.067], [7.115, 19.187, 22.08], [4.672, 18.294, 22.079], [2.226, 17.397, 22.075], [5.079, 20.971, 22.065], [2.633, 20.076, 22.078], [7.0, 8.126, 24.381], [4.556, 7.234, 24.381], [2.111, 6.342, 24.381], [7.407, 10.802, 24.381], [4.963, 9.91, 24.381], [2.519, 9.018, 24.381], [7.814, 13.478, 24.381], [5.37, 12.586, 24.381], [2.926, 11.694, 24.381], [8.222, 16.155, 24.381], [5.778, 15.263, 24.381], [3.333, 14.371, 24.381], [8.629, 18.831, 24.381], [6.185, 17.939, 24.381], [3.741, 17.047, 24.381], [6.592, 20.615, 24.381], [4.148, 19.723, 24.381], [4.012, 8.721, 26.628], [8.493, 7.829, 26.628], [6.049, 6.937, 26.628], [4.42, 11.397, 26.628], [8.901, 10.505, 26.628], [6.456, 9.613, 26.628], [4.827, 14.073, 26.628], [2.383, 13.181, 26.628], [6.864, 12.289, 26.628], [5.234, 16.749, 26.628], [2.79, 15.857, 26.628], [7.271, 14.965, 26.628], [5.642, 19.426, 26.628], [3.198, 18.534, 26.628], [7.679, 17.641, 26.628], [3.605, 21.21, 26.628], [8.086, 20.318, 26.628]]}, "structure_relaxed_by_DFT": {"cell_angstrom": [[6.925, 0.0, 0.0], [0.0, 15.165, 0.0], [0.0, 0.0, 32.128]], "elements": ["Si", "Si", "O", "O", "O", "O", "O", "O", "Si", "Si", "O", "O", "O", "O", "O", "O", "Si", "Si", "O", "O", "Si", "Si", "O", "O", "Si", "Si", "O", "O", "O", "O", "O", "O", "Si", "Si", "O", "O", "O", "O", "O", "O", "Si", "Si", "O", "O", "Si", "Si", "O", "O", "Si", "Si", "O", "O", "O", "O", "O", "O", "Si", "Si", "O", "O", "O", "O", "O", "O", "Si", "Si", "O", "O", "Si", "Si", "O", "O", "Si", "Si", "O", "O", "O", "O", "O", "O", "Si", "Si", "O", "O", "O", "O", "O", "O", "Si", "Si", "O", "O", "Si", "Si", "O", "O", "Pd", "Pd", "Pd", "Pd", "Pd", "Pd", "Pd", "Pd", "Pd", "Pd", "Pd", "Pd", "Pd", "Pd", "Pd", "Pd", "Pd", "Pd", "Pd", "Pd", "Pd", "Pd", "Pd", "Pd", "Pd", "Pd", "Pd", "Pd", "Pd", "Pd", "Pd", "Pd", "Pd", "Pd", "Pd", "Pd", "Pd", "Pd", "Pd", "Pd", "Pd", "Pd", "Pd", "Pd", "Pd", "Pd", "Pd", "Pd", "Pd", "Pd", "Pd", "Pd", "Pd", "Pd", "Pd", "Pd", "Pd", "Pd", "Pd", "Pd", "Pd", "Pd", "Pd", "Pd", "Pd", "Pd", "Pd", "Pd"], "positions_angstrom": [[4.87, 2.553, 6.587], [1.407, 10.136, 6.587], [4.514, 3.784, 5.529], [1.052, 11.367, 5.529], [6.15, 6.009, 5.5], [2.687, 13.591, 5.5], [5.914, 1.303, 6.311], [2.451, 8.885, 6.311], [4.799, 5.378, 5.773], [1.336, 12.96, 5.773], [3.436, 1.876, 6.882], [6.899, 9.458, 6.882], [5.54, 3.483, 7.754], [2.077, 11.066, 7.754], [3.511, 6.26, 6.253], [0.048, 13.843, 6.253], [3.191, 7.64, 7.12], [6.654, 0.058, 7.12], [1.288, 3.142, 7.768], [4.75, 10.724, 7.768], [2.195, 1.812, 7.914], [5.657, 9.394, 7.914], [1.179, 0.565, 7.672], [4.642, 8.147, 7.672], [0.019, 3.789, 8.517], [3.481, 11.372, 8.517], [0.3, 5.366, 8.651], [3.763, 12.949, 8.651], [2.214, 7.22, 8.347], [5.677, 14.802, 8.347], [2.909, 1.812, 9.36], [6.372, 9.394, 9.36], [1.39, 6.3, 9.413], [4.853, 13.882, 9.413], [6.722, 3.077, 9.958], [3.26, 10.66, 9.958], [2.387, 5.367, 10.265], [5.85, 12.949, 10.265], [0.516, 7.231, 10.412], [3.979, 14.813, 10.412], [3.456, 1.141, 10.718], [6.918, 8.723, 10.718], [4.715, 4.555, 10.861], [1.253, 12.137, 10.861], [5.622, 3.244, 11.119], [2.16, 10.826, 11.119], [4.715, 1.932, 11.377], [1.253, 9.515, 11.377], [3.463, 5.339, 11.508], [0.0, 12.921, 11.508], [3.945, 6.818, 11.902], [0.475, 14.402, 11.905], [2.311, 1.102, 11.808], [5.775, 8.686, 11.809], [6.343, 3.457, 12.569], [2.877, 11.039, 12.571], [1.419, 0.204, 12.777], [4.884, 7.785, 12.777], [2.641, 4.694, 12.74], [6.107, 12.27, 12.738], [5.772, 6.922, 13.831], [2.305, 14.499, 13.827], [0.54, 1.273, 13.553], [3.996, 8.851, 13.546], [6.823, 2.692, 13.909], [3.36, 10.27, 13.908], [2.1, 6.182, 14.995], [5.569, 13.752, 14.992], [2.293, 4.679, 14.321], [5.76, 12.25, 14.32], [1.015, 3.7, 14.582], [4.48, 11.273, 14.58], [5.784, 7.073, 15.456], [2.322, 14.65, 15.452], [3.363, 0.729, 15.777], [6.827, 8.316, 15.786], [5.591, 2.204, 14.868], [2.132, 9.78, 14.873], [3.676, 4.163, 14.99], [0.216, 11.722, 14.986], [4.726, 1.609, 16.121], [1.266, 9.192, 16.128], [5.788, 5.502, 16.065], [2.328, 13.077, 16.059], [5.543, 0.443, 16.933], [2.081, 8.028, 16.948], [4.595, 3.011, 17.013], [1.153, 10.596, 17.023], [4.463, 4.528, 16.375], [1.004, 12.104, 16.366], [0.857, 0.004, 15.903], [4.318, 7.599, 15.898], [2.939, 6.837, 16.268], [6.401, 14.409, 16.27], [3.398, 5.528, 17.162], [6.858, 13.09, 17.154], [3.961, 8.866, 19.722], [8.439, 7.972, 19.733], [5.996, 7.08, 19.711], [4.361, 11.543, 19.718], [8.843, 10.652, 19.728], [6.397, 9.757, 19.733], [4.768, 14.222, 19.748], [2.33, 13.33, 19.716], [6.802, 12.446, 19.749], [5.184, 16.894, 19.765], [2.737, 16.0, 19.72], [7.22, 15.118, 19.759], [5.594, 19.568, 19.741], [3.146, 18.667, 19.76], [7.627, 17.786, 19.726], [3.554, 21.345, 19.74], [8.03, 20.458, 19.734], [5.484, 8.478, 22.044], [3.042, 7.585, 22.044], [7.521, 6.696, 22.045], [5.89, 11.156, 22.047], [3.446, 10.261, 22.042], [7.929, 9.369, 22.05], [6.298, 13.832, 22.066], [3.854, 12.936, 22.047], [8.336, 12.045, 22.046], [6.707, 16.509, 22.063], [4.26, 15.616, 22.058], [8.746, 14.719, 22.05], [7.117, 19.183, 22.053], [4.67, 18.295, 22.066], [2.225, 17.396, 22.051], [5.078, 20.971, 22.05], [2.632, 20.077, 22.059], [7.001, 8.118, 24.358], [4.557, 7.226, 24.358], [2.112, 6.334, 24.358], [7.408, 10.794, 24.358], [4.964, 9.902, 24.358], [2.52, 9.01, 24.358], [7.816, 13.471, 24.358], [5.372, 12.578, 24.358], [2.927, 11.686, 24.358], [8.223, 16.147, 24.358], [5.779, 15.255, 24.358], [3.335, 14.363, 24.358], [8.63, 18.823, 24.358], [6.186, 17.931, 24.358], [3.742, 17.039, 24.358], [6.594, 20.607, 24.358], [4.149, 19.715, 24.358], [4.014, 8.713, 26.605], [8.495, 7.821, 26.605], [6.05, 6.929, 26.605], [4.421, 11.389, 26.605], [8.902, 10.497, 26.605], [6.458, 9.605, 26.605], [4.828, 14.065, 26.605], [2.384, 13.173, 26.605], [6.865, 12.281, 26.605], [5.236, 16.741, 26.605], [2.792, 15.849, 26.605], [7.273, 14.957, 26.605], [5.643, 19.418, 26.605], [3.199, 18.526, 26.605], [7.68, 17.634, 26.605], [3.606, 21.202, 26.605], [8.087, 20.31, 26.605]]}, "notes_on_the_results": {"warnings": ["The face's reconstructions come from short searches, so the film or the bare face may prefer yet another."], "why_null": "Values of ceramic_surface_energy_mean_of_both_faces_J_per_m2 and contact_angle_degrees that aren't known to be sound are left out."}, "run_times": ["search of a film's placings with PET-MAD (164 atoms): 202 s on 16 vCPUs (AMD EPYC).", "r²SCAN+rVV10 relaxation of a slab, 5 runs (68 to 164 atoms): 51 to 564 s each on 16 vCPUs (AMD EPYC).", "r²SCAN+rVV10 single point of a bare slab, 2 runs (96 atoms): 47 to 51 s each on 16 vCPUs (Intel Xeon).", "r²SCAN+rVV10 single point of a bare film in the DFT code, 2 runs (68 atoms): 53 to 141 s each on 16 vCPUs (AMD EPYC, Intel Xeon).", "r²SCAN+rVV10 single point of a joined cell, 2 runs (164 atoms): 261 to 378 s each on 16 vCPUs (Intel Xeon).", "r²SCAN+rVV10 single point of a crystal (12 atoms): 40 s on 16 vCPUs (Intel Xeon).", "HSE06 single point of a crystal (12 atoms): 16 s on 16 vCPUs (Intel Xeon).", "search of a film's placings with PET-MAD (164 atoms): 51 s on 16 vCPUs (Intel Xeon).", "r²SCAN+rVV10 relaxation of a joined cell (164 atoms): 1,101 s on 16 vCPUs (Intel Xeon).", "r²SCAN+rVV10 relaxation of a bare slab, 2 runs (96 atoms): 129 to 219 s each on 16 vCPUs (Intel Xeon).", "r²SCAN+rVV10 relaxation of a bare film in the DFT code, 2 runs (68 atoms): 136 to 317 s each on 16 vCPUs (Intel Xeon)."]}